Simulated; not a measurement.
{"material": "GaN with Zn on 16.7% of the cation sites and Hf on 16.7% of the cation sites, stress-free", "wanted": "its permittivity, stiffness and piezoelectric constants", "series": ["GaN with 8 X on cation sites and 8 Hf on cation sites, in a cell of 48 formula units, stress-free: the element X changes", "GaN with 8 Zn on cation sites and 8 X on cation sites, in a cell of 48 formula units, stress-free: the element X changes", "GaN with n Zn on cation sites and n Hf on cation sites, in a cell of 48 formula units, stress-free: the number n changes"], "method": "Plane-wave PAW DFT in our DFT code, at 0 K, in a neutral periodic cell of 48 formula units, Ga32Zn8Hf8N48, with a smooth cutoff centred at 570 eV (510 in HSE06). Structures were searched with the learned potential PET-MAD, and relaxed on the forces of r²SCAN+rVV10. The cations are in one fixed quasi-random arrangement. The cell's a and c are relaxed, and it keeps its hexagonal shape. Values in r²SCAN, PBEsol, LDA and HSE06 are each relaxed again in that functional, on its own lattice. Gaps are between the last filled and the first empty level on four k-points that include Γ, after a search for lower electronic states. Optical permittivities and Born charges are by perturbation theory, on k-points that our DFT code refines. The ions' harmonic response, the stiffness and the Berry phases are by finite differences on a shifted 2×2×2 k-mesh, and in HSE06 on those four points.", "definitions": "Permittivities are relative and at fixed strain, stiffnesses are at fixed field, and piezoelectric constants are the proper ones. All are those of one domain, with no part from moving walls, hopping defects or a change of phase. Axis 3 is c, from a cation to the anion that it bonds along c, and the tensors are averaged about it. d33f = e33/C33 and e31f = e31 − e33·C13/C33 are a clamped film's, kt² = e33²/(e33² + ε₀·ε33·C33), and the sound speed is the longitudinal one at open circuit. The effective polar frequency is that at which one vibration with all the Born charges' strength would give the ions' part of the permittivity. The shifts are means along axis 3, for a field or a strain along it, and linearity is tested only there. Coordinations are Hoppe's effective ones.", "known_errors": ["Mean errors of r²SCAN+rVV10 against measurements at room temperature, with marks that were set beforehand: undoped wurtzites' stiffness, 5% on 15 values (mark 10%); undoped wurtzites' piezoelectric constants, 17% on 6 values (mark 20%); undoped wurtzites' static permittivity, 8% on 5 values (mark 15%); d33 in wurtzite alloys other than AlScN, 57% on 4 values (mark 30%), which misses; their gain in d33, 37% on 6 changes with doping (mark 50%); wurtzites' optical permittivity, 12% on 11 values (mark 10%) and 37% on 5 changes with doping (mark 50%), which misses.", "For GaN alone, the sizes were off by these amounts: static permittivity +0 to +1% (2 values); stiffness −2 to +5% (5 values); optical permittivity +1% (1 value).", "Most alloys' measured values are films' or resonators', and laboratories differ by up to about half, so that error may not all be the method's. Strained films, GaN's piezoelectric constants and hosts other than AlN, GaN and ZnO weren't checked against measurements.", "Against denser k-meshes, in three alloys, the semilocal permittivities, stiffnesses and e33 moved by 0.2% at most, and the shears' e by under 2%.", "In 8 polar cells VASP, along our DFT code's patterns of shifts, differed on average by 12.6% in the ions' part of ε33, 1.2% in e33 and 0.3% in C33.", "In 12 nitride alloys, the standard deviation between two or three quasi-random arrangements was 0 to 8% in e33, 1 to 12% in d33f and 0 to 5% in ε33."], "phases": {"wurtzite": {"static_permittivity_33": {"r²SCAN+rVV10": 13.39, "r²SCAN": 13.39, "PBEsol": 14.26, "LDA": 13.89, "HSE06": 13.27}, "static_permittivity_11": {"r²SCAN+rVV10": 10.72, "r²SCAN": 10.79, "PBEsol": 11.4, "LDA": 11.03, "HSE06": 10.39}, "optical_permittivity_33": {"r²SCAN+rVV10": 6.1, "r²SCAN": 6.08, "PBEsol": 6.73, "LDA": 6.58, "HSE06": 5.65}, "optical_permittivity_11": {"r²SCAN+rVV10": 5.91, "r²SCAN": 5.89, "PBEsol": 6.49, "LDA": 6.36, "HSE06": 5.48}, "e33_C_per_m2": {"r²SCAN+rVV10": 1.61, "r²SCAN": 1.47, "PBEsol": 1.58, "LDA": 1.73, "HSE06": 1.54}, "e31_C_per_m2": {"r²SCAN+rVV10": -0.51, "r²SCAN": -0.48, "PBEsol": -0.5, "LDA": -0.54, "HSE06": -0.49}, "e15_C_per_m2": {"r²SCAN+rVV10": -0.28, "r²SCAN": -0.25, "PBEsol": -0.26, "LDA": -0.29, "HSE06": -0.25}, "d33_pm_per_V": {"r²SCAN+rVV10": 8.9, "r²SCAN": 8.0, "PBEsol": 9.3, "LDA": 9.8, "HSE06": 8.4}, "d31_pm_per_V": {"r²SCAN+rVV10": -3.6, "r²SCAN": -3.2, "PBEsol": -3.7, "LDA": -3.9, "HSE06": -3.3}, "d15_pm_per_V": {"r²SCAN+rVV10": -3.6, "r²SCAN": -3.1, "PBEsol": -3.6, "LDA": -3.8, "HSE06": -3.1}, "d33f_pm_per_V": {"r²SCAN+rVV10": 5.88, "r²SCAN": 5.35, "PBEsol": 6.09, "LDA": 6.33, "HSE06": 5.69}, "e31f_C_per_m2": {"r²SCAN+rVV10": -1.2, "r²SCAN": -1.08, "PBEsol": -1.18, "LDA": -1.31, "HSE06": -1.13}, "thickness_coupling_kt2_percent": {"r²SCAN+rVV10": 7.4, "r²SCAN": 6.2, "PBEsol": 7.1, "LDA": 8.2, "HSE06": 6.9}, "C33_GPa": {"r²SCAN+rVV10": 274, "r²SCAN": 274, "PBEsol": 259, "LDA": 274, "HSE06": 270}, "C11_GPa": {"r²SCAN+rVV10": 298, "r²SCAN": 296, "PBEsol": 283, "LDA": 301, "HSE06": 299}, "C12_GPa": {"r²SCAN+rVV10": 138, "r²SCAN": 133, "PBEsol": 130, "LDA": 141, "HSE06": 133}, "C13_GPa": {"r²SCAN+rVV10": 117, "r²SCAN": 112, "PBEsol": 112, "LDA": 121, "HSE06": 112}, "C44_GPa": {"r²SCAN+rVV10": 78, "r²SCAN": 78, "PBEsol": 73, "LDA": 76, "HSE06": 81}, "sound_speed_along_c_km_per_s": {"r²SCAN+rVV10": 6.49, "r²SCAN": 6.48, "PBEsol": 6.31, "LDA": 6.44, "HSE06": 6.47}, "gap_eV": {"r²SCAN+rVV10": 1.68, "r²SCAN": 1.69, "PBEsol": 1.27, "LDA": 1.44, "HSE06": 2.54}, "lattice_constants_A": {"r²SCAN+rVV10": [3.259, 5.213], "r²SCAN": [3.266, 5.228], "PBEsol": [3.261, 5.22], "LDA": [3.23, 5.172], "HSE06": [3.271, 5.222]}, "what_explains_them_in_r²SCAN+rVV10": {"c_over_a": 1.6, "mean_u": 0.3814, "least_and_most_buckling_of_a_column_A": [0.47, 0.69], "volume_per_cation_site_A3": 23.97, "density_g_per_cm3": 7.006, "by_element": {"Ga": {"coordination": 3.9, "bond_A": 1.951, "bader_charge_e": 1.65, "born_charge_11_33_e": [2.71, 2.83], "shift_against_N_pm_per_MV_per_cm": 0.28, "shift_against_N_pm_per_percent_of_strain": 0.9}, "Zn": {"coordination": 3.9, "bond_A": 2.034, "bader_charge_e": 1.11, "born_charge_11_33_e": [1.92, 2.04], "shift_against_N_pm_per_MV_per_cm": 0.32, "shift_against_N_pm_per_percent_of_strain": 0.94}, "Hf": {"coordination": 4.0, "bond_A": 2.043, "bader_charge_e": 2.33, "born_charge_11_33_e": [3.58, 4.07], "shift_against_N_pm_per_MV_per_cm": 0.46, "shift_against_N_pm_per_percent_of_strain": 2.55}, "N": {"coordination": 3.9, "bond_A": 1.979, "bader_charge_e": -1.68, "born_charge_11_33_e": [-2.72, -2.9]}}, "largest_shear_stress_that_the_held_shape_leaves_GPa": 0.6, "effective_polar_frequency_11_33_per_cm": [520, 449], "ions'_part_of_the_permittivity_33": {"linear": 7.29, "between fields of ±1 MV/cm": 7.3}, "with_the_ions_clamped": {"e33_C_per_m2": -0.9, "C33_GPa": 407}, "ions'_part_of_e33_C_per_m2": {"linear": 2.51, "between strains of ±0.5%": 2.51}}}}, "changes": {"from": "GaN, stress-free", "the wurtzite phase's static permittivity along c": {"r²SCAN+rVV10": 2.85, "r²SCAN": 2.76, "PBEsol": 3.07, "LDA": 3.19, "HSE06": 2.99, "methods_agree_on_the_sign": "yes"}, "the wurtzite phase's e33, in C/m²": {"r²SCAN+rVV10": 0.82, "r²SCAN": 0.74, "PBEsol": 0.83, "LDA": 0.92, "HSE06": 0.77, "methods_agree_on_the_sign": "yes"}, "the wurtzite phase's d33 with its plane clamped, in pm/V": {"r²SCAN+rVV10": 3.92, "r²SCAN": 3.53, "PBEsol": 4.13, "LDA": 4.35, "HSE06": 3.77, "methods_agree_on_the_sign": "yes"}, "the wurtzite phase's thickness coupling kt², in %": {"r²SCAN+rVV10": 5.8, "r²SCAN": 4.8, "PBEsol": 5.6, "LDA": 6.5, "HSE06": 5.3, "methods_agree_on_the_sign": "yes"}, "the wurtzite phase's C33, in GPa": {"r²SCAN+rVV10": -130, "r²SCAN": -125, "PBEsol": -123, "LDA": -135, "HSE06": -131, "methods_agree_on_the_sign": "yes"}}, "r²SCAN+rVV10_structure_of_the_wurtzite_phase": {"cell_A": [[9.776, 0.0, 0.0], [0.0, 11.288, 0.0], [0.0, 0.0, 10.427]], "fractional_positions": {"Ga": "0.9932 0.0061 0.9979; 0.1669 0.2422 0.0013; 0.0034 0.1631 0.2503; 0.9953 0.0048 0.5022; 0.1649 0.2457 0.5037; 0.0003 0.1688 0.7496; 0.1697 0.4101 0.7483; 0.9979 0.6730 0.2563; 0.1642 0.9289 0.2506; 0.9988 0.4967 0.5113; 0.9906 0.6677 0.7466; 0.1668 0.9321 0.7511; 0.3292 0.1649 0.2541; 0.5016 0.4051 0.2520; 0.5024 0.2422 0.5068; 0.3371 0.4948 0.0000; 0.5060 0.7553 0.9894; 0.5005 0.9274 0.2537; 0.5096 0.7588 0.5077; 0.4973 0.9177 0.7508; 0.8311 0.2402 0.9952; 0.6667 0.1582 0.2539; 0.6669 0.9982 0.5018; 0.8329 0.2443 0.5050; 0.6669 0.1620 0.7450; 0.8271 0.4124 0.7474; 0.6608 0.5007 0.9911; 0.8341 0.9238 0.2522; 0.6703 0.4992 0.5095; 0.8315 0.7554 0.5048; 0.6670 0.6679 0.7522; 0.8330 0.9207 0.7533", "Zn": "0.1682 0.4079 0.2532; 0.3379 0.0003 0.0006; 0.3375 0.0058 0.5016; 0.3331 0.1622 0.7456; 0.5015 0.4132 0.7469; 0.3390 0.6660 0.7552; 0.6670 0.9931 0.9984; 0.8271 0.7600 0.9982", "Hf": "0.9997 0.4963 0.9915; 0.1599 0.7606 0.9835; 0.1688 0.7584 0.5110; 0.4999 0.2442 0.9920; 0.3327 0.6688 0.2318; 0.3360 0.4951 0.4989; 0.8371 0.4099 0.2514; 0.6707 0.6698 0.2451", "N": "0.9978 0.0023 0.1880; 0.1640 0.2433 0.1879; 0.9975 0.1679 0.4379; 0.1578 0.4152 0.4467; 0.9973 0.0048 0.6878; 0.1589 0.2510 0.6877; 0.9989 0.1712 0.9380; 0.1753 0.4113 0.9388; 0.9989 0.5097 0.1887; 0.1553 0.7583 0.1872; 0.9980 0.6642 0.4460; 0.1546 0.9212 0.4364; 0.9975 0.4988 0.6995; 0.1582 0.7559 0.7071; 0.9929 0.6642 0.9330; 0.1583 0.9314 0.9366; 0.3329 0.0005 0.1983; 0.5025 0.2437 0.1932; 0.3329 0.1775 0.4385; 0.5141 0.4113 0.4387; 0.3335 0.9916 0.6894; 0.5074 0.2454 0.6892; 0.3261 0.1681 0.9411; 0.4991 0.4201 0.9443; 0.3424 0.4926 0.1935; 0.5038 0.7606 0.1852; 0.3401 0.6719 0.4331; 0.5079 0.9142 0.4380; 0.3258 0.4989 0.6893; 0.5062 0.7500 0.6901; 0.3360 0.6638 0.9643; 0.4991 0.9115 0.9345; 0.6678 0.9989 0.1951; 0.8331 0.2403 0.1863; 0.6695 0.1646 0.4405; 0.8349 0.4153 0.4473; 0.6677 0.9975 0.6874; 0.8333 0.2492 0.6898; 0.6737 0.1640 0.9313; 0.8233 0.4099 0.9410; 0.6646 0.4938 0.1867; 0.8410 0.7573 0.1976; 0.6698 0.6651 0.4420; 0.8344 0.9174 0.4411; 0.6733 0.5048 0.6917; 0.8312 0.7530 0.6899; 0.6642 0.6632 0.9421; 0.8406 0.9214 0.9353"}}, "run_times": ["one phase's search with PET-MAD, and its r²SCAN+rVV10 relaxations in our DFT code, 2 runs (96 atoms): 122 to 234 s each on 8 vCPUs (AMD EPYC).", "r²SCAN+rVV10 relaxations and responses to fields and strains, for 1 phase, in our DFT code (96 atoms): 135 s on one H200.", "the phases relaxed again in r²SCAN, in our DFT code, with steps from PET-MAD (96 atoms): 87 s on 8 vCPUs (AMD EPYC).", "r²SCAN relaxations and responses to fields and strains, for 1 phase, in our DFT code (96 atoms): 95 s on one H200.", "the phases relaxed again in PBEsol, in our DFT code, with steps from PET-MAD (96 atoms): 52 s on 8 vCPUs (AMD EPYC).", "PBEsol relaxations and responses to fields and strains, for 1 phase, in our DFT code (96 atoms): 82 s on one H200.", "the phases relaxed again in LDA, in our DFT code, with steps from PET-MAD (96 atoms): 61 s on 8 vCPUs (AMD EPYC).", "LDA relaxations and responses to fields and strains, for 1 phase, in our DFT code (96 atoms): 68 s on one H200.", "HSE06 relaxations and responses to fields and strains, for 1 phase, in our DFT code (96 atoms): 262 s on one H200."]}